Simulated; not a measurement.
{"step": "CHOH* → CH* + OH*", "face": "tetragonal WSi₂(112)", "about": "Part of a network of reactions for the thermal atomic layer deposition of WSi2 on itself. The slab was cut from the crystal at rev-vdW-DF2's lattice (a = 3.226, c = 7.858 Å), and is 8.4 Å thick, with its lowest 57% of atoms held and Si outermost. In rev-vdW-DF2 it had the lowest surface energy of 19 endings of 9 low-index faces that aren't polar, each in its smallest cell, at chemical potentials midway between those of the film's equilibria with its two neighbouring solids. In rev-vdW-DF2's tests of this slab with Cl, CO and an adatom, a finer k-mesh than the energies' moved an energy of adsorption by up to 0.005 eV (0.3%), a wider cell (where the site was the same) by 0.04 eV (2.4%), and more held layers by 0.09 eV (5.5%), where the percentages are of those energies' mean size. Its outer atoms shift off their symmetric places, in patterns that lie within 0.02 eV a cell of one another. The film is taken to be this form of the crystal, though it may grow in another, or be amorphous.", "method": "Plane-wave PAW DFT in our DFT code. rev-vdW-DF2 made the structures and vibrations, from starts that learned potentials proposed, and r²SCAN+rVV10, optB88-vdW and RPBE are single points on those structures. optB88-vdW is close kin to rev-vdW-DF2, so their agreement shows little, and RPBE has no dispersion, so it binds large fragments too weakly. A star marks what is adsorbed. Each fragment is alone in its cell on a clean face, where a film that grows is crowded and rough. Energies are electronic, with no zero-point energy unless they say so. The slab is W24Si60, with its lowest 48 atoms held, in a cell of 1.24 nm² by 25 Å, with a dipole correction. Its k-mesh is 2×2 shifted for structures and 3×3 for energies, which are extrapolated from a Gaussian smearing of 0.2 eV. Each energy had a search for lower electronic states. rev-vdW-DF2's also tested for a magnet, and the other methods have spin only where it found one. Wavenumbers are with the slab held still, so by the reduced mass the stretch of a bond to one of its atoms is too low, by up to about half where that atom is much the lighter. Reactants and products are each at their lowest found, and apart, from runs that aren't among those timed here. Atoms count as bonded within 1.22 times the sum of their covalent radii plus 0.1 Å, and hollows of different stacking aren't told apart.", "search": "The learned potential PET-MAD began 18 scans and 40 guesses with the bonds half made, and refined the lowest, which it also tried at 24 other places. Another learned potential climbed from 32 copies of the lowest tops. DFT tried 3 of the lowest paths, and a lower one may exist. Moves between sites and conformers are taken to be faster than the step. One calculator jumped between all these structures, which is the likely cause of any warning on its trajectory's energy.", "known_errors": ["Against 15 barriers of small molecules on Ru, Rh, Ir and NiAl, derived from measurements (three are those of functionals that match molecular beams, one of them RPBE), the mean absolute error was 0.41 eV (46% of the mean size) in rev-vdW-DF2, 0.50 (55%) in r²SCAN+rVV10, 0.35 (39%) in optB88-vdW and 0.16 (18%) in RPBE. On average rev-vdW-DF2 put the 7 from the gas 0.56 eV (77%) too low, the 5 splittings on the surface 0.29 eV (31%) too low and the 3 recombinations 0.28 eV (22%) too high. In rev-vdW-DF2, 29 differences between them of over 0.2 eV (0.87 on average) were 58% off, and 86% had the right sign. So rev-vdW-DF2 missed our pass mark (0.2 eV and 25%, with differences under 50% off and 85% right in sign). RPBE met it. Trends between faces are barely tested. No measured case had a halogen, a precursor or a large ligand, or was on Mo or a silicide.", "A random 162 steps were searched again on PET-MAD alone, about three times as hard and from another seed. In rev-vdW-DF2 its top was over 0.1 eV lower (about 14% of a typical barrier) in 24, and that much higher in 11. Only 10 of the lower ones were converged saddles that lead to the products, and those were at most 0.5 eV lower.", "As a test of the program alone, VASP made r²SCAN+rVV10 single points on the same structures for 1099 steps of smaller fragments without spin. Its barriers differed from our DFT code's by a mean 0.004 eV (0.6% of their mean size), and by at most 0.03."], "outcome": "The top is a saddle that was converged on DFT's forces, with a negative curvature along its mode. DFT relaxations from its two sides gave the structures before and after it. Those could stop at 0.05 eV/Å, so either may be a shelf and no true minimum.", "top_above_the_reactants_eV": {"rev-vdW-DF2": 0.53, "r²SCAN+rVV10": 0.54, "optB88-vdW": 0.51, "RPBE": 0.66, "range": "0.15 eV, 27% of their mean size (0.03 eV without RPBE)"}, "reaction_energy_eV": {"rev-vdW-DF2": -1.92, "r²SCAN+rVV10": -2.1, "optB88-vdW": -1.98, "RPBE": -1.92, "range": "0.18 eV, 9% of their mean size (0.18 eV without RPBE)", "signs": "agree"}, "rates": {"about": "By transition-state theory, at kT/h over the highest in free energy of the top and the two sides, with no tunnelling, diffusion or count of equivalent paths. Where two fragments meet, a constant is per site, and is to be multiplied by both coverages. The adsorbate's atoms vibrate harmonically on a rigid slab, with imaginary modes and those under 50 cm⁻¹ raised to that, which understates the entropy of what is loosely bound.", "°C": [200, 300, 400], "forward": {"rev-vdW-DF2_zero_point_change_to_the_top_eV": -0.04, "rev-vdW-DF2_prefactor_over_the_top_at_300_°C_per_s": "3.4e+12", "log10_rate_constant_per_s": {"rev-vdW-DF2": [7.3, 8.2, 8.9], "r²SCAN+rVV10": [7.2, 8.2, 8.8], "optB88-vdW": [7.5, 8.4, 9.1], "RPBE": [5.8, 7.0, 7.9], "range": [1.7, 1.4, 1.2], "range_without_RPBE": [0.3, 0.2, 0.3]}}, "backward": {"rev-vdW-DF2_zero_point_change_to_the_top_eV": 0.01, "rev-vdW-DF2_prefactor_over_the_top_at_300_°C_per_s": "2.7e+12", "log10_rate_constant_per_s": {"rev-vdW-DF2": [-13.8, -9.2, -6.0], "r²SCAN+rVV10": [-15.8, -10.8, -7.4], "optB88-vdW": [-14.2, -9.5, -6.3], "RPBE": [-15.2, -10.4, -7.0], "range": [2.0, 1.6, 1.4], "range_without_RPBE": [2.0, 1.6, 1.4]}}}, "in_rev-vdW-DF2": {"apart": {"CHOH*": "C to 2 Si", "CH*": "C to 2 Si and 1 W", "OH*": "O to 1 Si"}, "along_the_path": {"before": {"eV_against_the_top_on_the_structures_mesh": -0.05, "parting_C1–O3_Å": 1.56, "bonded": "C to 1 Si and 1 W; O to 1 Si"}, "top": {"eV_against_the_top_on_the_structures_mesh": 0.0, "parting_C1–O3_Å": 1.77, "bonded": "C to 1 Si and 1 W; O to 1 Si"}, "after": {"eV_against_the_top_on_the_structures_mesh": -2.23, "parting_C1–O3_Å": 2.77, "bonded": "C to 2 Si and 1 W; O to 1 Si"}}, "at_the_top": {"bonds_to_the_slab_Å": {"C1–Si(s)": [1.85], "C1–W(s)": [2.17], "O3–Si(s)": [1.8]}, "own_bonds_Å": {"C1–H2": 1.09, "C1–O3": 1.77, "O3–H4": 0.98}, "bader_charge_e": -1.43, "bader_charges_e": {"C1": -0.88, "H2": 0.08, "O3": -1.19, "H4": 0.57}, "work_function_eV": {"clean": 4.63, "with_it": 4.3}, "d_band_centre_of_the_bonded_atoms_when_clean_eV": -0.31, "largest_move_of_a_slab_atom_Å": 0.69, "wavenumbers_cm-1": "333i 173 261 454 492 582 702 801 911 1076 3052 3547", "structure_Å": "C1 0.00 0.00 0.57; H2 -0.32 -0.58 1.44; O3 0.36 1.48 1.48; H4 1.29 1.47 1.78; W(s) -1.25 0.41 -1.15; Si(s) 1.45 -0.56 -0.44; Si(s) 0.14 2.46 -0.01"}}, "doubts": ["Some of these results are doubtful; see the notes after them."], "notes_on_the_results": {"doubts": ["CHOH* moves distant atoms of the slab by up to 0.43 Å, so its energy may include a change of the face itself.", "CH* moves distant atoms of the slab by up to 0.43 Å, so its energy may include a change of the face itself."]}, "run_times": ["a search for a fragment's poses with the learned potential PET-MAD (88 atoms): 154 s on 16 vCPUs (AMD EPYC).", "a search for a step's saddles with the learned potential PET-MAD (88 atoms): 1,348 s on 16 vCPUs (AMD EPYC).", "rev-vdW-DF2 search for a saddle and its ends in our DFT code, with the learned potential PET-MAD choosing the steps, 2 runs (88 atoms): 447 to 511 s each on 16 vCPUs (AMD EPYC).", "rev-vdW-DF2 relaxation of a slab in our DFT code (84 atoms): 26 s on 16 vCPUs (AMD EPYC).", "rev-vdW-DF2 single point on a slab in our DFT code, with a search for lower electronic states, 3 runs (84 to 88 atoms): 16 to 261 s each on 16 vCPUs (AMD EPYC).", "r²SCAN+rVV10 single point on a slab in our DFT code, with a search for lower electronic states, 2 runs (84 to 88 atoms): 82 to 140 s each on 16 vCPUs (AMD EPYC).", "optB88-vdW single point on a slab in our DFT code, with a search for lower electronic states, 2 runs (84 to 88 atoms): 29 to 70 s each on 16 vCPUs (AMD EPYC).", "RPBE single point on a slab in our DFT code, with a search for lower electronic states, 2 runs (84 to 88 atoms): 19 to 43 s each on 16 vCPUs (AMD EPYC).", "searches for saddles and their ends with a learned potential, and not DFT (88 atoms): 31 s on one shared H100.", "rev-vdW-DF2 force constants of an adsorbate by finite differences in our DFT code (88 atoms): 538 s on 16 vCPUs (AMD EPYC)."]}